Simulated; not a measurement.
{"formula": "AgIn2AsS2", "space_group": "I-4m2", "property": "spin–orbit splittings at the band edges", "method": {"name": "r²SCAN with spin–orbit coupling", "program": "dft", "known_error": "In our tests on 11 semiconductors with no atom heavier than tellurium, r²SCAN's split-off energies were typically 5% under the measured ones (in Carrier and Wei, arXiv:cond-mat/0403409), while its gaps are usually too narrow, and its spin splittings have had only one test against measurement (Sakano et al., arXiv:1205.3005)."}, "notes": ["The bands, and so the gap, were made self-consistent with spin–orbit coupling, with no atom moved.", "The remaining notes are on the crystal's structure and ground state.", "r²SCAN+rVV10 puts Cu's and Ag's filled d levels too high, so such a compound's gap is typically 0.6 to 1.1 eV too narrow, and can close."], "caution": "Some of these results are doubtful; see the notes after them.", "structure": {"cell": {"a": 4.152, "c": 17.769}, "sites": [["Ag", "2a", 0, 0, 0], ["In", "4e", 0, 0, 0.3378], ["As", "2c", 0, 0.5, 0.25], ["S", "4f", 0, 0.5, 0.5826]], "relaxed_in": "r²SCAN+rVV10", "starting_structure": "a calculated one, made by putting other elements into a structure from the Materials Project or the Crystallography Open Database and relaxing it with the learned potential PET-OMat"}, "values": {"r²SCAN_gap_without_the_coupling_eV": 0.28, "r²SCAN_gap_with_the_coupling_eV": 0.26, "valence_top_at": "Γ", "conduction_bottom_at": "Γ", "valence_spin_splitting_meV": 2, "valence_spin_splitting_coefficient_α_eV_Å": 0.31, "conduction_spin_splitting_meV": 2, "conduction_spin_splitting_coefficient_α_eV_Å": 0.37}, "ground_state": {"method": "r²SCAN+rVV10", "program": "dft", "energy_above_hull_meV_per_atom": 54, "magnetic_order": "none"}, "notes_on_the_results": {"notes": ["r²SCAN's gap with the coupling, 0.26 eV, is well under HSE06's with spin–orbit coupling, 0.77, which can make the spin splittings many times too large.", "Without the coupling, the valence edge at Γ has three levels within 257 meV. With it, the second pair of levels there lies 21 meV lower than the first, and the third 266 meV lower. The closest fit to one threefold level has a split-off energy of 30 meV. That doesn't count as a value, since unrelated levels can fit so small an energy by chance.", "Without the coupling, the conduction edge isn't a threefold level that lies clear of the other bands, so it gets no split-off energy.", "Spins at the valence edge: the band's two branches lie 2.5 meV apart. The edge lies 0.004 Å⁻¹ from Γ, where time reversal makes them meet, and under 1 meV higher than the band there. Near Γ they part by 2αk, with a linear coefficient α of 0.31 eV Å across [0 0 1] and next to nothing along it. The two branches carry next to no spin. What they have is about 5% of a full spin, and its share on one axis, 50%, doesn't count.", "Spins at the conduction edge: the band's two branches lie 2.1 meV apart. Near Γ they part by 2αk, with a linear coefficient α of 0.37 eV Å across [0 0 1] and next to nothing along it. The spins turn the opposite way to k as k goes round the point, in Dresselhaus's pattern. Their component along any one axis makes up at most 50% of their squared length, with each direction of k weighted by its splitting squared."]}, "run_times": {"this_property": ["r²SCAN single point, 2 runs (6 atoms): 4 s (64 k-points) and 5 s (243 k-points) on 4 vCPUs (AMD EPYC).", "r²SCAN single point with band energies, 3 runs (6 atoms, 144 k-points): from 6 s (bands at 3 k-points) to 16 s (bands at 87 k-points) on 4 vCPUs (AMD EPYC), summing to 28 s.", "r²SCAN+SOC single point with band energies (6 atoms, 100 k-points, with a search for the band edges): 45 s on 16 vCPUs (Intel Xeon).", "Together these used 14 vCPU-minutes."]}}